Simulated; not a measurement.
{"formula": "Y3Fe2Ni7", "space_group": "R-3m", "property": "altermagnetism and spin splitting", "method": {"name": "r²SCAN", "program": "dft", "known_error": "Its classing of a given order agreed with a second analysis for all 137 antiferromagnets in our tests, so it is as sure as the calculated order and structure."}, "notes": ["These values belong to the calculated collinear order, which may well not be the real one, and another order would have others.", "The remaining notes are on the crystal's structure and ground state.", "r²SCAN puts the magnetic metals Cr, Fe and Co too low in energy beside many of their compounds, so one that has been made can seem unstable, most of all where that element is among its competing phases.", "r²SCAN can give a metal moments that are too large, or that the real one lacks, and can choose the wrong order."], "caution": "The crystal's structure or ground state is in some doubt; see the notes after the results.", "structure": {"cell": {"a": 5.013, "c": 24.062}, "sites": [["Y", "3a", 0, 0, 0], ["Y", "6c", 0, 0, 0.1391], ["Fe", "6c", 0, 0, 0.3321], ["Ni", "3b", 0, 0, 0.5], ["Ni", "18h", 0.1651, 0.8349, 0.4139]], "relaxed_in": "r²SCAN", "starting_structure": "a calculated one from the Alexandria database"}, "values": {"is_altermagnet": false, "largest_spin_moment_within_a_sphere_μB": 2.91}, "ground_state": {"method": "r²SCAN", "program": "dft", "energy_above_hull_meV_per_atom": 6, "magnetic_order": "antiferromagnetic", "kind_of_order_is_decided_in_this_method": false}, "notes_on_the_results": {"notes": ["In the calculated order, spins are parallel out to 7.66 Å, and opposed in all of the Fe–Fe pairs at 8.08 Å and in all at 8.47 Å. The real crystal's pattern can be another.", "It isn't an altermagnet, since a translation takes one spin's atoms to the other's, which makes the two spins' bands the same at every k-point. None of the orders that were searched is one.", "The remaining notes are on the crystal's structure and ground state.", "The magnetic order is undecided, since the lowest states are too close to rank with confidence."]}}